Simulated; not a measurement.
{"formula": "Zr5RuSb3", "space_group": "P6_3/mcm", "property": "Mössbauer parameters", "of": {"nucleus": "121Sb"}, "method": {"name": "r²SCAN", "program": "dft", "known_error": "In our tests its isomer shifts missed 16 measured ones by 0.5 mm/s on average, and its quadrupole couplings missed 83 measured ones of various elements, three of them Sb's, by 10% in the median."}, "notes": ["The parameters are for atoms at rest. Velocities are for the γ ray of 37.13 keV. The coupling is eQVzz, for the ground level's tabulated quadrupole moment Q of −543 mb (Stone, IAEA, INDC(NDS)-0833, 2021).", "The isomer shift is against InSb, from the density at the nucleus by a straight line that is fitted to the measured shifts of 16 sites. In our tests that line put InSb itself at +0.47 mm/s, and not at zero. How well it ranks similar crystals hasn't been tested.", "Spin–orbit coupling is left out, which can move the gradients at and beside Sb. In our tests it moved some heavy elements' by next to nothing, and Bi's in Bi₂Se₃ by over half."], "values": {"sites": {"Sb": {"isomer_shift_mm_per_s": 1.71, "quadrupole_coupling_mm_per_s": -2.91, "Vzz_1e21_V_per_m2": 6.65, "asymmetry": 0.78, "Vzz_axis": "along c"}}}, "structure": {"cell": {"a": 8.688, "c": 5.871}, "sites": [["Zr", "4d", "1/3", "2/3", 0], ["Zr", "6g", 0.2546, 0, 0.25], ["Ru", "2b", 0, 0, 0], ["Sb", "6g", 0.6057, 0, 0.25]], "relaxed_in": "r²SCAN", "starting_structure": "a calculated one from the Materials Project"}, "ground_state": {"method": "r²SCAN", "program": "dft", "energy_above_hull_meV_per_atom": 82, "magnetic_order": "none"}, "notes_on_the_results": {"notes": ["By Löwdin's projections, Sb's valence shell holds 1.51 s and 3.70 p electrons, of which the p orbital along the axis of Vzz holds 1.20 electrons, and the two across it 1.25 each on average. These counts move charge from anions to cations, so they compare only between sites with like neighbours, and to about 0.03 electron. In our tests an imbalance of under 0.2 electron followed the gradient poorly. In a few test crystals an s electron was worth about −19 mm/s of shift, and a p electron +1."]}, "run_times": {"this_property": ["r²SCAN single point with electric field gradients, 2 runs (18 atoms): 15 s (324 k-points) and 23 s (704 k-points) on 16 vCPUs (AMD EPYC).", "r²SCAN single point (18 atoms, 324 k-points): 21 s on 16 vCPUs (AMD EPYC).", "Together these used 16 vCPU-minutes."]}}